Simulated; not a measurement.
{"formula": "Y2Pd3PtGe4", "space_group": "P-4m2", "property": "relaxed structure and formation energy", "method": {"name": "r²SCAN", "program": "dft", "known_error": "On alloys and other crystals with few anions or none in our tests, it missed measured formation enthalpies by 0.05 eV per atom and volumes by 1.5% on average. Its competing phases and elements may have used any of our builds. Put on one zero, their energies agreed within 0.13 meV per atom in nine of ten, but about one magnetic run in fifty ended in another state."}, "notes": ["A learned potential took the relaxation's first steps, and DFT finished it. No distortion of lower symmetry was looked for, except any that an order of spins or orbitals brings, so the crystal may be unstable against one.", "The values with spin–orbit coupling rest on a further run, with no atom moved. All the others leave it out.", "The hull is built from a list of measured and predicted phases of these elements, in the same method. Most of those were relaxed by a learned potential and then loosely by DFT, which in a few left the potential's cell as it was.", "In our tests the cohesive energies of 22 transition metals missed by 0.4 eV per atom on average, and a compound carries its elements' errors in proportion.", "The states at the Fermi level are averaged over about 0.1 eV.", "A label such as Pd1 counts that element's sites, in the structure's order.", "The formation energy is relative to hcp Y (ferromagnetic in r²SCAN, unlike the real metal; the moments lower that metal by about 40 meV per Y atom), fcc Pd (ferromagnetic in r²SCAN, unlike the real metal; the moments lower that metal by about 10 meV per Pd atom), fcc Pt and diamond Ge.", "Our list of phases has no other structure of this formula, so none was compared."], "values": {"formation_energy_eV_per_atom": -0.827, "energy_above_hull_meV_per_atom": 47, "cohesive_energy_eV_per_atom": 5.0, "band_gap_eV": 0.0, "states_at_fermi_level_per_eV_per_atom": 0.5, "unenhanced_sommerfeld_coefficient_mJ_per_K2_per_mol_of_atoms": 1.18, "density_g_per_cm3": 8.9, "volume_Å3_per_atom": 18.33, "magnetic_order": "none", "formation_energy_with_spin_orbit_eV_per_atom": -0.821, "band_gap_with_spin_orbit_eV": 0.0, "states_at_fermi_level_with_spin_orbit_per_eV_per_atom": 0.5, "dimensions_of_bonding": 3, "is_polar": false, "nearest_neighbours_Å": {"Pd–Ge": 2.41, "Pt–Ge": 2.52, "Y–Ge": 3.21}, "neighbours": {"Y": "8 Ge (4 at 3.21 and 4 at 3.34 Å), 6 Pd (4 at 3.24 and 2 at 3.30 Å) and 2 Pt at 3.30 Å [1 more Ge at 3.91 Å]", "Pd1": "4 Ge at 2.52 Å, 4 Pt at 2.99 Å and 4 Y at 3.30 Å", "Pd2": "5 Ge (1 at 2.41 and 4 at 2.51 Å) and 4 Y at 3.24 Å", "Pt": "4 Ge at 2.52 Å, 4 Pd at 2.99 Å and 4 Y at 3.30 Å", "Ge1 and Ge2": "4 Pd at 2.51 Å, 4 Ge at 2.99 Å and 4 Y at 3.34 Å [distorted cuboctahedron]", "Ge3": "3 Pd (1 at 2.41 and 2 at 2.52 Å), 2 Pt at 2.52 Å and 4 Y at 3.21 Å"}, "lowest_mixture_of_other_formulas": [{"formula": "YPd2Ge2", "space_group": "I4/mmm", "share_of_atoms": 0.5, "formation_energy_eV_per_atom": -0.837, "structure_is_by_analogy": true}, {"formula": "YPtGe", "space_group": "Pmmn", "share_of_atoms": 0.3, "formation_energy_eV_per_atom": -1.237, "structure_is_by_analogy": true}, {"formula": "PdGe", "space_group": "Pnma", "share_of_atoms": 0.2, "formation_energy_eV_per_atom": -0.418, "structure_is_from": "the Materials Project"}], "energy_above_that_mixture_meV_per_atom": 47}, "structure": {"cell": {"a": 4.228, "c": 10.258}, "sites": [["Y", "2g", 0, 0.5, 0.2477], ["Pd", "1a", 0, 0, 0], ["Pd", "2g", 0, 0.5, 0.6318], ["Pt", "1b", 0.5, 0.5, 0], ["Ge", "1c", 0.5, 0.5, 0.5], ["Ge", "1d", 0, 0, 0.5], ["Ge", "2g", 0, 0.5, 0.8669]], "relaxed_in": "r²SCAN", "before_relaxation": {"source": "a calculated one from the Alexandria database", "space_group": "P-4m2", "cell": {"a": 4.272, "c": 10.288}, "sites": [["Y", "2g", 0, 0.5, 0.2475], ["Pd", "1a", 0, 0, 0], ["Pd", "2g", 0, 0.5, 0.6328], ["Pt", "1b", 0.5, 0.5, 0], ["Ge", "1c", 0.5, 0.5, 0.5], ["Ge", "1d", 0, 0, 0.5], ["Ge", "2g", 0, 0.5, 0.868]]}}, "notes_on_the_results": {"notes": ["No lower state came from starting with parallel or opposed spins."]}, "run_times": {"relaxation_and_ground_state": ["The learned potential PET-MAD, first guess at the structure, which DFT may not use (10 atoms): 18 s on 4 vCPUs (AMD EPYC).", "r²SCAN single point, 8 runs (10 atoms): from 10 s (200 k-points, light settings) to 36 s (486 k-points) on 4 vCPUs (AMD EPYC), summing to 2.7 min.", "r²SCAN single point, 3 runs (20 atoms, spin-polarised, light settings): from 15 s (100 k-points) to 26 s (128 k-points) on 16 vCPUs (AMD EPYC), summing to 64 s.", "r²SCAN relaxation (10 atoms, 200 k-points, 5 steps): 34 s on 4 vCPUs (AMD EPYC).", "r²SCAN relaxation (10 atoms, 486 k-points, 5 steps): 17 s on 16 vCPUs (AMD EPYC).", "r²SCAN single point with band energies (10 atoms, 256 k-points, bands at 126 k-points): 14 s on 16 vCPUs (AMD EPYC).", "r²SCAN single point with density of states (10 atoms, 147 k-points, 1,176-point k-mesh for the density of states): 43 s on 4 vCPUs (AMD EPYC).", "r²SCAN+SOC single point with density of states (10 atoms, 147 k-points, 1,176-point k-mesh for the density of states): 22 s on 16 vCPUs (AMD EPYC).", "Together these used 48 vCPU-minutes."]}}